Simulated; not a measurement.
{"formula": "CsAg2IrCl8", "space_group": "P-1", "property": "Bader charges", "method": {"name": "r²SCAN+rVV10, with Bader's analysis of the density", "program": "our DFT code", "known_error": "In our tests on over 100 crystals, our DFT code's and VASP's mean charges of an element differed by 0.01 e in the median, and by about 0.3 e at most, in perchlorates, where our DFT code's match a calculation with all the electrons."}, "notes": ["Sites are numbered by element in the order of the structure's list, and are given only where an element's atoms differ by 0.05 e or more.", "A Bader charge is not an oxidation state: in a salt it's usually smaller, and in an alloy it also counts how the atoms share the space.", "Our own script averages the atoms' charges, and gives any maximum of the density on a bond between two like atoms of a non-metal or metalloid to those atoms.", "Electrons between the atoms, as in an electride, count as an atom's unless the density has a maximum there.", "The values leave out spin–orbit coupling.", "The remaining notes are on the crystal's structure and ground state.", "Without a U, r²SCAN+rVV10 can turn an insulating oxide or halide with moments into a metal.", "The magnetic orders were compared without spin–orbit coupling, which is strong on Ir, and can change which is lowest.", "r²SCAN+rVV10 can give a metal moments that are too large, or that the real one lacks, and can choose the wrong order."], "caution": "The crystal's structure or ground state is in some doubt; see the notes after the results.", "structure": {"cell": {"a": 6.304, "b": 6.52, "c": 8.004, "alpha": 75.8, "beta": 84.73, "gamma": 90.98}, "sites": [["Cs", "1a", 0, 0, 0], ["Ag", "2i", 0.4434, 0.5031, 0.2195], ["Ir", "1g", 0, 0.5, 0.5], ["Cl", "2i", 0.0872, 0.5361, 0.7698], ["Cl", "2i", 0.254, 0.7662, 0.3666], ["Cl", "2i", 0.2624, 0.2542, 0.4992], ["Cl", "2i", 0.4906, 0.2205, 0.0612]], "relaxed_in": "r²SCAN+rVV10", "starting_structure": "a calculated one from the Alexandria database"}, "values": {"mean_charges_e": {"Cs": 0.88, "Ag": 0.76, "Ir": 1.19, "Cl": -0.45}, "charges_of_unlike_sites_e": {"Cl1": -0.49, "Cl2": -0.4, "Cl3": -0.4, "Cl4": -0.51}, "mean_basin_volumes_Å3": {"Cs": 37.3, "Ag": 18.9, "Ir": 14.0, "Cl": 28.1}}, "ground_state": {"method": "r²SCAN+rVV10", "program": "our DFT code", "energy_above_hull_meV_per_atom": 45, "magnetic_order": "ferromagnetic", "kind_of_order_is_decided_in_this_method": false}, "notes_on_the_results": {"notes": ["The remaining notes are on the crystal's structure and ground state.", "The magnetic order is undecided, since the lowest states are too close to rank with confidence.", "Spin–orbit coupling takes the ground state's density of states at the Fermi level from 0.41 to 0.51 per eV per atom."]}, "run_times": {"this_property": ["Our DFT code, r²SCAN+rVV10 single point with Bader charges (12 atoms, 288 k-points, spin-polarised): 3.1 min on 16 vCPUs (Intel Xeon)."]}}